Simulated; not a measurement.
{"formula": "MgAu2Al", "space_group": "P6_3/mmc", "property": "electric field gradients and quadrupole couplings", "method": {"name": "r²SCAN", "program": "dft", "known_error": "These runs use's own PAW data, which differ from the ground state's."}, "notes": ["The gradients are for atoms at rest. Vzz is the tensor's principal value of largest size. A coupling is the size of eQVzz/h, for the isotope's tabulated quadrupole moment Q (Stone, IAEA, INDC(NDS)-0833, 2021).", "Spin–orbit coupling is left out, which can move the gradients at and beside Au. In our tests it moved some heavy elements' by next to nothing, and Bi's in Bi₂Se₃ by over half."], "caution": "Some of these results are doubtful; see the notes after them.", "values": {"sites": {"Mg": {"Vzz_1e21_V_per_m2": -0.54, "asymmetry": 0.0, "isotope": "25Mg", "quadrupole_coupling_size_MHz": 2.62, "highest_NQR_line_MHz": 0.786}, "Au": {"Vzz_1e21_V_per_m2": -7.39, "asymmetry": 0.0, "Vzz_axis": "along c (along its bonds to Au and Mg)", "isotope": "197Au", "quadrupole_coupling_size_MHz": 97.8, "highest_NQR_line_MHz": 48.9}, "Al": {"Vzz_1e21_V_per_m2": 4.66, "asymmetry": 0.0, "isotope": "27Al", "quadrupole_coupling_size_MHz": 16.5, "highest_NQR_line_MHz": 4.95}}}, "structure": {"cell": {"a": 4.372, "c": 8.63}, "sites": [["Mg", "2c", "1/3", "2/3", 0.25], ["Au", "4f", "1/3", "2/3", 0.5869], ["Al", "2a", 0, 0, 0]], "relaxed_in": "r²SCAN", "starting_structure": "a guess, made by putting other elements into another crystal's structure, and relaxing or resizing it with learned potentials"}, "ground_state": {"method": "r²SCAN", "program": "dft", "energy_above_hull_meV_per_atom": 0, "magnetic_order": "none"}, "notes_on_the_results": {"notes": ["At Au, a coarser mesh of k-points changes the gradient by 8%.", "By Löwdin's projections in the DFT code, Au's d orbitals hold 9.69 electrons, and dxy + dx²−y² − (dxz + dyz)/2 − dz² is −0.05, with z along the axis of Vzz. These counts move charge from anions to cations, so they compare only between sites with like neighbours, and to about 0.03 electron. A positive imbalance makes Vzz more positive, but uneven p orbitals, which aren't counted, often outweigh it.", "The gradient at Au is less sure than the known error says. Those of linear gold(I) were 11 to 38% too small, and those of square-planar gold(III) up to 1.9 mm/s off, most of all where the measured one is near zero.", "At Mg and Al, a coarser mesh of k-points may change the gradient by up to a quarter, or by 0.04 × 10²¹ V/m² where it is small.", "The remaining notes are on the crystal's structure and ground state.", "Learned potentials relaxed some other structures of this formula and put them higher, and DFT didn't calculate them, so one may still be lower."]}, "run_times": {"this_property": ["r²SCAN single point with electric field gradients (8 atoms, 3,610 k-points): 89 s on 4 vCPUs (Intel Xeon).", "r²SCAN single point with electric field gradients on a coarser k-mesh as a check (8 atoms, 1,800 k-points): 22 s on 4 vCPUs (Intel Xeon).", "r²SCAN single point (8 atoms, 726 k-points): 14 s on 4 vCPUs (AMD EPYC).", "Together these used 8.3 vCPU-minutes."]}}